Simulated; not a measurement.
{"formula": "TiCo4Rh", "space_group": "F-43m", "property": "Bader charges", "method": {"name": "r²SCAN, with Bader's analysis of the density", "program": "our DFT code", "known_error": "In our tests on over 100 crystals, our DFT code's and VASP's mean charges of an element differed by 0.01 e in the median, and by about 0.3 e at most, in perchlorates, where our DFT code's match a calculation with all the electrons."}, "notes": ["A Bader charge is not an oxidation state: in a salt it's usually smaller, and in an alloy it also counts how the atoms share the space.", "Our own script averages the atoms' charges, and gives any maximum of the density on a bond between two like atoms of a non-metal or metalloid to those atoms.", "Electrons between the atoms, as in an electride, count as an atom's unless the density has a maximum there.", "The remaining notes are on the crystal's structure and ground state.", "r²SCAN puts the magnetic metals Cr, Fe and Co too low in energy beside many of their compounds, so one that has been made can seem unstable, most of all where that element is among its competing phases.", "r²SCAN can give a metal moments that are too large, or that the real one lacks, and can choose the wrong order."], "caution": "The crystal's structure or ground state is in some doubt; see the notes after the results.", "structure": {"cell": {"a": 6.633}, "sites": [["Ti", "4a", 0, 0, 0], ["Co", "16e", 0.6251, 0.6251, 0.6251], ["Rh", "4c", 0.25, 0.25, 0.25]], "relaxed_in": "r²SCAN", "starting_structure": "a calculated one from the Alexandria database"}, "values": {"mean_charges_e": {"Ti": 1.48, "Co": -0.19, "Rh": -0.7}, "mean_basin_volumes_Å3": {"Ti": 9.6, "Co": 11.5, "Rh": 17.2}}, "ground_state": {"method": "r²SCAN", "program": "our DFT code", "energy_above_hull_meV_per_atom": 56, "magnetic_order": "ferrimagnetic"}, "notes_on_the_results": {"notes": ["The remaining notes are on the crystal's structure and ground state.", "The ground state leaves out spin–orbit coupling, which is strong on Rh, and can change or remove the moments, and with them the order and any gap."]}, "run_times": {"this_property": ["Our DFT code, r²SCAN single point with Bader charges (6 atoms, 11×11×11 k-mesh, spin-polarised): 46 s on 4 vCPUs (AMD EPYC)."]}}